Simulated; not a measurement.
{"formula": "RbZn(HSeO3)2Cl", "space_group": "P2/c", "property": "point defect", "of": {"defect": "Rb vacancy"}, "method": {"name": "r²SCAN supercell at one k-point, searched from several starting structures in PBEsol, corrected for its size, and set against HSE06's band edges", "program": "VASP 6.6.1, with our DFT code for the band edges and the permittivity, and pydefect 0.10.1 for the correction", "known_error": "This sort of defect wasn't checked systematically, but donors' levels deeper than 0.1 eV were 0.4 eV from measured ones on average, and anion vacancies' 0.6 eV, and localised holes were up to 0.8 eV too deep; formation energies were 0.5 eV off for Schottky and Frenkel pairs, nearly all in halides, and a like calculation of neutral oxygen vacancies was 0.8 eV off."}, "notes": ["Charges from +1 to −1 were calculated, in a supercell of 104 atoms whose images lie 12.3 Å apart. There, at one mean-value k-point, away from Γ, VASP relaxed six defect structures with PBEsol, and then, with r²SCAN, the best at each charge that the defect held. A relaxation stops, often at its first step in the second functional, once it is predicted to gain under 4 meV more in the first or 8 meV in the second, and that gain is counted. One that runs out of steps may have up to 50 meV left. The size correction (after Kumagai and Oba) uses a static permittivity of 4.5 to 8.0 by axis.", "The remaining notes are on the crystal's structure and ground state.", "The gap in r²SCAN is typically 20 to 30% too narrow, by our tests."], "caution": "Some of these results are doubtful; see the notes after them.", "structure": {"cell": {"a": 6.426, "b": 6.157, "c": 10.733, "beta": 103.28}, "sites": [["Rb", "2e", 0, 0.1628, 0.25], ["Zn", "2f", 0.5, 0.5605, 0.25], ["H", "4g", 0.0687, 0.341, 0.589], ["Se", "4g", 0.2954, 0.311, 0.9886], ["Cl", "2f", 0.5, 0.9338, 0.25], ["O", "4g", 0.0326, 0.2155, 0.926], ["O", "4g", 0.2463, 0.4523, 0.1157], ["O", "4g", 0.3135, 0.491, 0.3835]], "relaxed_in": "r²SCAN", "starting_structure": "a measured one from the Crystallography Open Database"}, "values": {"host_band_gap_eV": 5.9, "stable_charges": [0, -1], "further_charges_may_be_stable": true, "transition_levels": [{"charges": "0/-1", "above_valence_band_eV": 1.28, "below_conduction_band_eV": 4.62, "kind": "hole localised at the defect"}], "formation_energy_with_fermi_level_at_valence_band_top_eV": {"0": 2.12, "-1": 3.4}, "formation_energy_with_fermi_level_in_mid_gap_eV": 0.45, "growth_for_these_energies": {"favours_the_defect": "most", "chemical_potentials_from_elements_at_0_K_eV": {"Rb": -3.4}, "in_equilibrium_with": ["Cl₂ gas at 1000 K and 1 bar", "elemental Se", "solid ZnSeO₃ from the Materials Project", "solid Rb(H₂SeO₃)(HSeO₃) from the Materials Project", "solid ZnSeO₃·2H₂O (structure by analogy)"]}, "opposite_growth": {"chemical_potentials_from_elements_at_0_K_eV": {"Rb": -3.18}, "in_equilibrium_with": ["elemental Se", "solid ZnSeO₃·2H₂O (structure by analogy)", "solid RbCl from the Materials Project", "solid RbHSeO₃ from Alexandria", "solid Rb₂Zn₃(SeO₃)₄ (structure by analogy)"], "adds_to_formation_energy_eV": 0.22}, "unpaired_electrons": {"0": 1, "-1": 0}, "capture_of_a_carrier": {"charge_before": 0, "captures": "electron", "zero_phonon_line_eV": 4.62, "relaxation_energy_eV": 1.64, "mean_phonon_energy_meV": 70, "huang_rhys_factor": null, "classical_barrier_to_nonradiative_capture_eV": 1.36, "emission_peak_if_radiative_eV": 2.98, "emission_width_at_300_K_eV": 0.85}}, "ground_state": {"method": "r²SCAN", "program": "our DFT code", "energy_above_hull_meV_per_atom": 0, "magnetic_order": "none"}, "notes_on_the_results": {"notes": ["Aligned by the mean electrostatic potential, HSE06's valence-band top lies 0.60 eV below r²SCAN's, and its conduction-band bottom 0.39 eV above r²SCAN's, whose gap is 4.92 eV with the supercell's settings. Unless it is said below, a deep level stays put while those edges move, so its depth changes by that edge's shift.", "At the level (0/−1) the hole is localised on a pair of O that were 2.64 Å apart. Its energy is taken from the orbital that it empties, in the distorted cell with that orbital filled, since r²SCAN would spread it out, and moves with the valence-band top from r²SCAN to HSE06. It isn't known whether the defect can turn positive, since no starting structure put a second hole into the first one's distortion.", "At a charge of −1, its 8 nearest O (at first 2.97 to 3.55 Å away) move about 0.05 Å outwards, its 2 nearest Cl (at first 3.51 Å away) move about 0.15 Å outwards, and its 2 nearest H (at first 3.59 Å away) move about 0.05 Å inwards. At a charge of 0 the defect has the localised hole. It is shared by two O, which close from 2.64 to 2.31 Å and hold 46% of its orbital each.", "At a charge of 0 the defect can capture an electron from the conduction-band bottom, which frees 4.62 eV. The atoms then move, by 5.6 amu^½ Å in mass-weighted distance, and give 1.64 eV to phonons, so the emission peaks at 2.98 eV. Of that relaxation, 0.34 eV is the correction for the cell's size, mostly for the ions' polarisation beyond it. The motion and its forces are only those within the cell. By the forces that set off that motion, the phonons' mean energy is 70 meV, and so the Huang–Rhys factor is 23. That makes the band 0.80 eV wide at half its height in the cold, and 0.85 eV at 300 K. The two states' parabolas cross 1.4 eV up, which is the classical barrier to capture without light. Any error in HSE06's gap passes into these energies. Stiff modes rule the phonons' mean energy, and far softer ones the atoms' motion, so that Huang–Rhys factor can't be trusted. The electron is taken from its band's edge, though by this method it first traps itself in this crystal, by 1.85 eV, which would lower the zero-phonon line by as much. In our tests in GaN, this method's emission peaks were 0.15 to 0.9 eV too low.", "By this method a hole also traps itself in the perfect crystal, by 0.80 eV, so no more than the rest of its depth binds it to the defect.", "Cl₂, H₂ and O₂ are taken as no richer than at 1000 K and 1 bar, and all else is at 0 K. With the Fermi level less than 2.50 eV below the conduction-band bottom its energy is below zero, so it would form until it had pushed the Fermi level back.", "HSE06 often makes so wide a gap too narrow, by a few tenths of an eV or, in the widest, by over 2 eV, so levels may lie further from one edge or both than is given, and one just inside the true gap may be missed. The edges' error also passes into the formation energies of charged states, and of those with a shallow or localised carrier."]}, "run_times": {"this_property": ["Our DFT code, r²SCAN single point (26 atoms, 24 k-points): 14 s on 4 vCPUs (Intel Xeon).", "Our DFT code, HSE06 single point with band energies (26 atoms, 12 k-points, bands at 1 k-point): 61 s on 16 vCPUs (Intel Xeon).", "Our DFT code, r²SCAN single point with band energies (26 atoms, 48 k-points, bands at 4 k-points): 13 s on 16 vCPUs (Intel Xeon).", "Our DFT code, r²SCAN DFPT Γ-point phonons, permittivity and Born charges with their ground state (26 atoms, 24 k-points, further k-points of its own for the field's response): 77 s on 16 vCPUs (Intel Xeon).", "pydefect, finite-size charge corrections, 16 runs: 2 to 4 s each on 4 vCPUs, summing to 41 s.", "Its runs, timed or not, include those on the perfect crystal, and any on an element, but not those behind its hull of competing phases."]}}